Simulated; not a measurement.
{"formula": "RaPr2PdO5", "space_group": "P4/mbm", "property": "relaxed structure and formation energy", "method": {"name": "r²SCAN", "program": "our DFT code", "known_error": "On compounds of trivalent lanthanides with 4f in the core in our tests, it missed measured volumes by 1.5% and five formation enthalpies by 0.1 eV per atom on average."}, "notes": ["DFT took every step of the relaxation. No distortion of lower symmetry was looked for, except any that an order of spins or orbitals brings, so the crystal may be unstable against one.", "The values with spin–orbit coupling rest on a further run, with no atom moved. All the others leave it out.", "The hull is built from a list of measured and predicted phases of these elements, in the same method. Most of those were relaxed by a learned potential and then loosely by DFT, which in a few left the potential's cell as it was.", "A label such as O1 counts that element's sites, in the structure's order.", "Our list of phases has no other structure of this formula, so none was compared.", "Nearly all the compounds of Ra from which the hull is built are copies of like elements' compounds, so a missing competing phase is likelier than usual.", "Pr is calculated as trivalent, with its 4f electrons held in the core, so their moment and levels are left out. Its PAW file is pslibrary's, regenerated with an added f projector that was set by agreement with VASP.", "Holding 4f in the core leaves false steps in formation energy from one lanthanide to the next. In our tests against measurement, and relative to La₂O₃, the sesquioxides in plain r²SCAN are bound too weakly by 0.4 eV for each Pr, 0.25 for Nd and 0.1 for Sm, and too strongly by up to 0.1 for Tb to Er and 0.2 for Tm. Gd's and Lu's, with 4f in the valence, are 0.15 and 0.2 too weak on that scale. The steps are smaller in alloys. The energy above the hull mostly cancels these steps. A frozen 4f shell overstates the lanthanides' contraction. In our r²SCAN tests against measured cells, insulators' volumes were typically 2% too large with Pr or Nd and 1 to 2% too small with Dy to Tm, against 0.5% too large with Y, La or Lu. Pr's filled 4f level can really lie above the anions' bands, and narrow the gap greatly. Pr₂O₃'s measured optical gap is 3.9 eV (quoted by Boust et al., arXiv:2110.00400), while in our test HSE06 gave 5.3 with Pr's 4f shell frozen.", "Radium has no stable isotope, so this crystal is radioactive.", "The gap in r²SCAN is usually too narrow, unless a real 4f level lies inside it.", "Its values with spin–orbit coupling are our DFT code's without it, plus the changes that VASP finds in r²SCAN, since our DFT code can't add it with our PAW files that hold 4f electrons in the core."], "structure": {"cell": {"a": 6.86, "c": 5.977}, "sites": [["Ra", "2a", 0, 0, 0], ["Pr", "4h", 0.1729, 0.6729, 0.5], ["Pd", "2d", 0, 0.5, 0], ["O", "2b", 0, 0, 0.5], ["O", "8k", 0.3616, 0.8616, 0.2505]], "relaxed_in": "r²SCAN", "before_relaxation": {"source": "a guess, made by putting other elements into another crystal's structure, with its cell estimated from like compounds, by learned potentials and a fit to DFT's volumes", "space_group": "P4/mbm", "cell": {"a": 6.846, "c": 5.948}, "sites": [["Ra", "2a", 0, 0, 0], ["Pr", "4h", 0.1737, 0.6737, 0.5], ["Pd", "2d", 0, 0.5, 0], ["O", "2b", 0, 0, 0.5], ["O", "8k", 0.3602, 0.8602, 0.2496]]}}, "values": {"formation_energy_eV_per_atom": -2.796, "energy_above_hull_meV_per_atom": 0, "band_gap_eV": 2.64, "gap_is_direct": false, "least_direct_gap_eV": 2.68, "density_g_per_cm3": 8.2, "volume_Å3_per_atom": 15.63, "magnetic_order_without_4f_moments": "none", "formation_energy_with_spin_orbit_eV_per_atom": -2.788, "band_gap_with_spin_orbit_eV": 2.6, "least_direct_gap_with_spin_orbit_eV": 2.65, "dimensions_of_bonding": 3, "is_polar": false, "nearest_neighbours_Å": {"Pd–O": 2.01, "Pr–O": 2.36, "Ra–O": 2.99}, "neighbours": {"Ra": "10 O (2 at 2.99 and 8 at 3.05 Å)", "Pr": "8 O (2 at 2.36, 2 at 2.54 and 4 at 2.62 Å)", "Pd": "4 O at 2.01 Å [PdO₄ square, angles 84 to 96°]", "O1": "4 Pr at 2.54 Å and 2 Ra at 2.99 Å", "O2": "1 Pd at 2.01 Å, 3 Pr (1 at 2.36 and 2 at 2.62 Å) and 2 Ra at 3.05 Å"}, "shortest_distances_of_other_pairs_Å": {"Pr–Pr": 3.35, "Pr–Pd": 3.43, "Ra–Pd": 3.43, "Ra–Pr": 3.92}, "lowest_mixture_of_other_formulas": [{"formula": "Pr2O3", "space_group": "Ia-3", "share_of_atoms": 0.417, "formation_energy_eV_per_atom": -3.548, "structure_is_from": "the Materials Project"}, {"formula": "Ra2PdO3", "space_group": "Immm", "share_of_atoms": 0.333, "formation_energy_eV_per_atom": -2.039, "structure_is_by_analogy": true}, {"formula": "Pr2Pd2O5", "space_group": "P4_2/m", "share_of_atoms": 0.25, "formation_energy_eV_per_atom": -2.319, "structure_is_by_analogy": true}], "energy_above_that_mixture_meV_per_atom": -58}, "notes_on_the_results": {"notes": ["Through its 10 O, Ra shares faces with 8 Pr, edges with 4 Ra and 4 Pd, and corners with 2 Ra and 8 Pr. Through its 8 O, Pr shares faces with 4 Ra and 5 Pr, edges with 2 Pd, and corners with 4 Ra, 2 Pr and 2 Pd. Through its 4 O, Pd shares edges with 4 Ra and 4 Pr, and corners with 4 Pr.", "The formation energy is relative to bcc Ra, double hcp Pr, fcc Pd (ferromagnetic in r²SCAN, unlike the real metal; the moments lower that metal by about 10 meV per Pd atom) and O₂ molecules.", "The relaxed crystal is itself among the listed phases, one built by analogy with a form of BaPr₂PdO₅.", "No moments survive from a start with parallel spins.", "The band gap is indirect, from Z to a point near k = (0.29, 0.25, 0.5). The least direct gap lies at a point near k = (0.29, 0.25, 0.5). Here k is in the reciprocal axes of the conventional cell.", "In VASP's r²SCAN, the gap with spin–orbit coupling is 2.59 eV, against 2.63 eV without it."]}, "run_times": {"relaxation_and_ground_state": ["Our DFT code, r²SCAN single point, 2 runs (18 atoms): 35 s (128 k-points) and 69 s (36 k-points, spin-polarised) on 4 vCPUs (Intel Xeon).", "Our DFT code, r²SCAN relaxation (18 atoms, 36 k-points, 7 steps): 1.8 min on 4 vCPUs (Intel Xeon).", "Our DFT code, r²SCAN single point with band energies (18 atoms, 36 k-points, bands at 44 k-points): 11 s on 16 vCPUs (Intel Xeon).", "Our DFT code, r²SCAN single point with band energies (18 atoms, 36 k-points, bands at 27 k-points): 46 s on 4 vCPUs (Intel Xeon)."]}}